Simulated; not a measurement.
{"title": "GaF leaving (*Sb)₂GaF, on bare GaSb(110) (after 1 HF)", "sort": "desorption of a product", "process": "chemical etching, by neutral molecules or atoms in a vacuum, with no ions, light or solvent", "equation": "(*Sb)₂GaF → the surface without it + GaF(g)", "notation": "A star marks an atom that is bound to the rest of the solid, a dot a dangling bond, and (g) one molecule or atom in the gas.", "surface": "bare GaSb(110). The surface had already been through *Ga + *Sb + HF(g) → *Ga–F + *Sb–H. Each earlier step gave the lowest such product that a search found, whatever its barrier.", "series": [{"series": "A surface atom desorbs with its end groups (the earlier steps: 1 × HF on one cation; what leaves with it: F)", "what_changes": "the surface and its site", "here": "bare GaSb(110); Ga"}, {"series": "A surface atom desorbs with its end groups (the surface: bare GaSb(110); the earlier steps: 1 × HX on one Ga; what leaves with it: X; the atom: Ga)", "what_changes": "the halogen X", "here": "F"}], "method": {"slab": "The slab was cut from the bulk crystal, with 5 atomic layers and a bare, relaxed back. The lowest 2 are held. For this record DFT relaxed all but the 24 held atoms of the slab's 62 (Ga₃₀Sb₃₀HF), in a periodic cell of 12.95 by 12.21 Å at 90° (1.58 nm²) that is 25 Å high.", "dft": "Plane-wave PAW DFT, with a cutoff of 570 eV (around which the plane waves fade out), a 2×2 mesh of k-points shifted from Γ by 0.5 and 0.5 of a step, Gaussian smearing of 0.01 eV and a dipole correction. Each gas is one molecule in a box, at the same cutoff. Structures were converged on r²SCAN+rVV10's own forces, to 0.03 eV/Å unless a doubt says otherwise, by our optimiser, in which a learned potential only chooses the next point. Each energy is then a single point with a search for lower electronic states, magnetic ones included. The values in HSE06-D3(BJ), rev-vdW-DF2 and RPBE are such single points on r²SCAN+rVV10's structures, and not those methods' own minima or saddles. RPBE has no dispersion term, so can put a state that dispersion binds, as it does a large adsorbed molecule, far too high.", "search": "Paths were searched with the potential PET-MAD (PET-MAD-S 1.6, learned from r²SCAN without spin), with D3(BJ) added. From 1 choice of reacting atoms it relaxed 110 poses with the bonds half made, tried to climb from 6 of them to saddles, and drove the bonds from 10 other starts, and found 9 paths, repeats included. 5 of the lowest paths were then tried in DFT. The record gives the lowest, preferring those without side reactions. Each saddle has a negative curvature in DFT, and was followed down on both sides. A lower path, or another reaction altogether, may exist. Beside those counts, a second search from 21 new starts, with another learned potential, offered DFT two further paths. The path that is given came from it. The lowest product was also sought by a second search, from new starts. DFT also relaxed another form of the surface before the step, which was built from another halogen's case.", "zero_point_terms": "They are harmonic, from the vibrations of 10 atoms at and around the reacting bonds, with all the others held."}, "known_errors": ["This sort of step hasn't been checked against measurements. Where 17 saddles from the same search were set against experiments, mostly for small molecules on silicon and metals, r²SCAN+rVV10's energy from the gas was off by 0.38 eV on average (70% of their mean size), and too low in 16.", "In a random 44 steps with a whole barrier, a harder search from another seed moved that by a mean 0.04 eV (3%), and lowered no highest saddle by over 0.05 eV, but in two it found only a barrier 0.3 or 0.5 eV (5 or 48%) higher. Of eight with a partial or stray path, it lowered one by 1.05 eV (75% of those barriers' mean). Of 11 with no barrier, it gave a saddle in one. ", "Energies are electronic ones, extrapolated to no smearing, with no zero-point, thermal or entropy terms and no spin–orbit coupling. They hold for this slab and coverage, and the slab's size wasn't varied for this case.", "A surface that earlier steps prepared may not be in its lowest form. "], "doubts": ["Some of these results are doubtful; see the notes after them."], "reacting_bonds": {"mechanism_searched": "The reacting Ga atom and its F are drawn away from every atom that holds them. They may rest on others before they desorb.", "site_and_mechanism": "directly", "bonds_to_break": ["Ga49–Sb43", "Ga49–Sb59"]}, "outcome": "One saddle was found on the path. The group first moves to another site (Ga51–F61 formed), so the saddles are those of that move, and not of its leaving.", "values": [{"quantity": "barrier, for a move to another site"}, {"quantity": "reverse barrier, for a move to another site"}, {"quantity": "largest rise"}, {"quantity": "reaction energy"}, {"quantity": "reaction energy before anything leaves, for a move to another site"}, {"quantity": "desorption energy of what leaves", "definition": "The energy of the products apart less that of the path's end. It includes the surface's relaxation afterwards, and no barrier to it was searched for.", "eV": {"r²SCAN+rVV10": 1.07, "HSE06-D3(BJ)": 1.18, "rev-vdW-DF2": 0.88, "RPBE": 0.4}, "agreement": "The slab's 3 methods with dispersion agree on the sign, and span 0.30 eV, or 28% of r²SCAN+rVV10's value. RPBE, without dispersion, has the same sign as r²SCAN+rVV10.", "zero_point_term_to_add_eV": {"r²SCAN+rVV10": -0.01}}, {"quantity": "reaction energy, from a lower form of the surface"}], "notes": ["A separate search over sites and conformers found no product of this equation alone that lies more than 0.05 eV below this path's."], "states": {"about": "All of these are r²SCAN+rVV10's, unless a key names another method. An atom's number is its place in the cell, and a bonded neighbour is any atom within about 1.3 times the sum of the covalent radii, which at a saddle can be a mere contact. Energies count from the surface before the step, with any arriving gas far away. An imaginary wavenumber is from DFT's curvature along a direction that the optimiser's model gave, so its size is a lower limit. Stiff vibrations are the harmonic ones above 1300 cm⁻¹, of the atoms around the reacting bonds alone. A slab's gap and edges are those of the whole thin slab at its k-points, surface states and underside included, so they aren't the material's own. Those points omit Γ, so they can overstate even the slab's gap, and serve only to compare states. Where a molecule has no bound empty level, its LUMO is a state of its box. The dipole is the whole cell's, and is positive where its positive end is on top.", "in_order": [{"state": "the surface before the step", "is": "a minimum", "energy_eV": 0.0, "lengths_Å": {"Ga49–Sb43": 2.61, "Ga49–Sb59": 2.6}, "stiff_vibrations_per_cm": [1681], "bonded_neighbours_Å": {"Sb43": "Ga49 2.61, Ga28 2.63, Ga37 2.64, Ga39 2.65", "Ga49": "F61 1.77, H62 1.89, Sb59 2.60, Sb43 2.61", "Sb59": "Ga49 2.60, Ga53 2.62, Ga38 2.67"}, "bader_charges_e": {"Sb43": -0.36, "Ga49": 0.91, "Sb59": -0.25}, "gap_eV": {"r²SCAN+rVV10": 1.35, "HSE06-D3(BJ)": 1.68}, "band_edges_from_the_vacuum_eV": {"r²SCAN+rVV10": {"highest_filled": -5.33, "lowest_empty": -3.98}, "HSE06-D3(BJ)": {"highest_filled": -5.46, "lowest_empty": -3.78}}, "dipole_e_Å": -0.18}, {"state": "the path's start", "is": "a minimum", "energy_eV": 0.0, "lengths_Å": {"Ga49–Sb43": 2.61, "Ga49–Sb59": 2.6}}, {"state": "the saddle", "is": "a saddle", "energy_eV": 1.67, "lengths_Å": {"Ga49–Sb43": 2.77, "Ga49–Sb59": 2.76}, "imaginary_wavenumber_per_cm": 57, "stiff_vibrations_per_cm": [1648], "bonded_neighbours_Å": {"Sb43": "Ga37 2.65, Ga28 2.67, Ga39 2.68, Ga49 2.77, Sb59 3.27", "Ga49": "F61 1.77, H62 1.96, Sb59 2.76, Sb43 2.77", "Sb59": "Ga53 2.60, Ga38 2.64, Ga49 2.76, Sb43 3.27"}, "bader_charges_e": {"Sb43": -0.17, "Ga49": 0.88, "Sb59": -0.35}, "gap_eV": {"r²SCAN+rVV10": 0.75, "HSE06-D3(BJ)": 1.02}, "dipole_e_Å": -0.23}, {"state": "the path's end", "is": "a minimum", "energy_eV": 0.63, "lengths_Å": {"Ga49–Sb43": 4.67, "Ga49–Sb59": 5.02}, "stiff_vibrations_per_cm": [1816], "bonded_neighbours_Å": {"Sb43": "Ga28 2.64, Ga37 2.65, Ga39 2.80, Sb59 3.01", "Ga49": "F61 1.98, Sb56 3.23", "Sb59": "Ga53 2.63, Ga38 2.74, Sb43 3.01"}, "bader_charges_e": {"Sb43": -0.26, "Ga49": 0.67, "Sb59": -0.1}, "gap_eV": {"r²SCAN+rVV10": 1.04, "HSE06-D3(BJ)": 1.35}, "dipole_e_Å": 0.17, "other_bonds_since_the_reactants": "Sb43–Sb59, Ga49–Sb56 and Ga51–F61 formed, and Ga49–H62 parted"}, {"state": "the surface after the step", "is": "a minimum", "stiff_vibrations_per_cm": [1865], "bonded_neighbours_Å": {"Sb43": "Ga28 2.63, Ga37 2.65, Ga39 2.79, Sb59 3.00", "Sb59": "Ga53 2.63, Ga38 2.74, Sb43 3.00"}, "bader_charges_e": {"Sb43": -0.25, "Sb59": -0.09}, "gap_eV": {"r²SCAN+rVV10": 1.09, "HSE06-D3(BJ)": 1.4}, "band_edges_from_the_vacuum_eV": {"r²SCAN+rVV10": {"highest_filled": -5.12, "lowest_empty": -4.03}, "HSE06-D3(BJ)": {"highest_filled": -5.23, "lowest_empty": -3.83}}, "dipole_e_Å": 0.02, "other_bonds_since_the_reactants": "Sb43–Sb59 formed"}, {"state": "the leaving gas", "is": "a molecule of GaF", "bonded_neighbours_Å": {"Ga49": "F61 1.78"}, "bader_charges_e": {"Ga49": 0.76}, "homo_lumo_gap_eV": {"r²SCAN+rVV10": 5.24, "HSE06-D3(BJ)": 5.77}}]}, "structures": {"about": "Positions in Å of the reacting groups and the atoms that hold them, with the vacuum along +z. The minima and saddles are r²SCAN+rVV10's. The slab is periodic in its plane, so two bonded atoms may be printed a cell apart.", "the path's start": "Ga28 4.31 3.05 10.58; Ga37 2.13 -0.12 12.78; Ga38 2.18 6.01 12.84; Ga39 6.46 -0.07 12.85; Sb43 4.27 1.43 12.65; Ga49 3.84 2.88 14.78; Ga51 8.74 3.50 14.41; Ga53 0.02 3.50 14.44; Sb56 6.47 -1.32 15.20; Sb59 2.15 4.80 15.22; F61 4.27 1.93 16.21; H62 5.57 3.53 14.40", "the saddle": "Ga28 4.30 3.04 10.60; Ga37 2.09 -0.10 12.78; Ga38 2.19 6.15 12.83; Ga39 6.38 -0.03 12.83; Sb43 4.19 1.51 12.78; Ga49 4.37 2.25 15.45; Ga51 8.86 3.50 14.43; Ga53 0.03 3.38 14.31; Sb56 6.46 -1.28 15.21; Sb59 2.56 3.95 14.23; F61 5.01 2.18 17.09; H62 5.74 3.40 14.65", "the path's end": "Ga28 4.30 3.04 10.57; Ga37 2.12 -0.07 12.74; Ga38 2.32 5.86 12.80; Ga39 6.37 0.18 12.88; Sb43 4.05 1.74 12.85; Ga49 6.73 1.48 16.66; Ga51 8.96 3.28 14.71; Ga53 0.25 3.34 14.31; Sb56 6.51 -1.33 15.09; Sb59 2.81 3.85 14.60; F61 8.59 1.90 16.10; H62 5.89 3.29 14.53"}, "notes_on_the_results": {"doubts": ["Another proposed path, which might be lower, came to nothing in DFT. It reacted in another way first."]}, "run_times": ["search for the lowest product with the learned potential PET-MAD and D3(BJ), 2 runs (62 atoms): 98 to 170 s each on 16 vCPUs (AMD EPYC, Intel Xeon).", "r²SCAN+rVV10 relaxation, with the learned potential PET-MAD choosing the steps, 8 runs (60 to 62 atoms): 58 to 398 s each on 16 vCPUs (AMD EPYC, AMD EPYC 9755, Intel Xeon).", "r²SCAN+rVV10 single point, with a search for lower electronic states, 12 runs (60 to 62 atoms): 117 to 659 s each on 16 vCPUs (AMD EPYC, AMD EPYC 9755, Intel Xeon).", "r²SCAN+rVV10 relaxation of a molecule in the DFT code, with the learned potential PET-MAD choosing the steps, 2 runs (2 atoms): 11 to 73 s each on 8 vCPUs (AMD EPYC, Intel Xeon).", "r²SCAN+rVV10 single point of a molecule in the DFT code, with a search for lower electronic states, 2 runs (2 atoms): 17 to 98 s each on 8 vCPUs (AMD EPYC, Intel Xeon).", "relaxations with the learned potential PET-MAD and D3(BJ) (62 atoms): 64 s on 8 vCPUs (Intel Xeon).", "search for the step's paths with the learned potential PET-MAD and D3(BJ) (62 atoms): 1,741 s on 16 vCPUs (Intel Xeon).", "starts for a second search with the learned potential PET-MAD and D3(BJ) (62 atoms): 94 s on 8 vCPUs (Intel Xeon).", "searches for saddles and their ends with a learned potential, and not DFT (62 atoms): 9 s on one shared H100.", "single points on a second search's paths with the learned potential PET-MAD and D3(BJ) (62 atoms): 33 s on 4 vCPUs (AMD EPYC).", "r²SCAN+rVV10 search for saddles and their ends in the DFT code, with the learned potential PET-MAD choosing the steps (62 atoms): 19,154 s on 16 vCPUs (AMD EPYC).", "first guesses at the step's saddles with the learned potential PET-MAD and D3(BJ) (62 atoms): 111 s on 16 vCPUs (AMD EPYC).", "relaxations with a learned potential, and not DFT (60 atoms): 6 s on one shared H100.", "checks of the proposed structures with the learned potential PET-MAD and D3(BJ) (62 atoms): 32 s on 8 vCPUs (AMD EPYC).", "rev-vdW-DF2 single point of a molecule in the DFT code, with a search for lower electronic states (2 atoms): 31 s on 8 vCPUs (Intel Xeon).", "RPBE single point of a molecule in the DFT code, with a search for lower electronic states (2 atoms): 9 s on 8 vCPUs (AMD EPYC).", "HSE06-D3(BJ) single point of a molecule in the DFT code, with a search for lower electronic states (2 atoms): 34 s on 8 vCPUs (Intel Xeon).", "rev-vdW-DF2 single point, with a search for lower electronic states, 2 runs (62 atoms): 86 to 287 s each on 16 vCPUs (AMD EPYC, AMD EPYC 9755).", "RPBE single point, with a search for lower electronic states, 2 runs (62 atoms): 165 to 223 s each on 16 vCPUs (AMD EPYC 9755, Intel Xeon).", "HSE06-D3(BJ) single point, with a search for lower electronic states, 2 runs (62 atoms): 26 to 38 s each on one H100.", "rev-vdW-DF2 single points on 3 structures in the DFT code, with a search for lower electronic states (62 atoms): 830 s on 16 vCPUs (Intel Xeon).", "RPBE single points on 3 structures in the DFT code, with a search for lower electronic states (62 atoms): 1,260 s on 16 vCPUs (Intel Xeon).", "HSE06-D3(BJ) single points on 3 structures in the DFT code, with a search for lower electronic states (62 atoms): 74 s on one H100.", "r²SCAN+rVV10 force constants by finite differences in the DFT code, 4 runs (60 to 62 atoms): 697 to 3,033 s each on 16 vCPUs (AMD EPYC, Intel Xeon).", "r²SCAN+rVV10 force constants by finite differences in the DFT code (2 atoms): 36 s on 8 vCPUs (AMD EPYC).", "ωB97M-V single point, with a search for lower electronic states (62 atoms): 88 s on one H100."]}